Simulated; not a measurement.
{"formula": "TlHgF6", "space_group": "P-1", "property": "refractive index and optical absorption", "method": {"name": "r²SCAN+rVV10 by independent particles, moved to HSE06's gap, without excitons, local fields, phonons or spin–orbit coupling", "program": "dft", "known_error": "We have no test on magnets, and in our tests on 54 other crystals with direct gaps over 1.2 eV, it missed the refractive index measured below the gap by 3% on average."}, "notes": ["The onsets share the error of HSE06's gap. We have no test on such magnets, and in our tests on 44 magnetic insulators of 3d metals HSE06 missed the measured gap by 0.7 eV on average.", "The remaining notes are on the crystal's structure and ground state.", "r²SCAN+rVV10 can choose the wrong magnetic order, or give one to a crystal that really has none."], "caution": "Some of these results are doubtful; see the notes after them.", "structure": {"cell": {"a": 4.894, "b": 5.25, "c": 5.916, "alpha": 68.96, "beta": 65.18, "gamma": 63.12}, "sites": [["Tl", "1a", 0, 0, 0], ["Hg", "1h", 0.5, 0.5, 0.5], ["F", "2i", 0.0907, 0.4113, 0.7493], ["F", "2i", 0.2401, 0.9431, 0.2356], ["F", "2i", 0.448, 0.7301, 0.7439]], "relaxed_in": "r²SCAN+rVV10", "starting_structure": "a calculated one from the Alexandria database"}, "values": {"refractive_index_at_long_wavelengths": 1.91, "electronic_permittivity": 3.64, "refractive_index_at_589_nm": 2.4, "refractive_index_at_589_nm_by_polarisation": {"nearly perpendicular to the ac plane": 1.85, "at 25° from a": 2.07, "at 48° from c": 3.14}, "birefringence_at_long_wavelengths": 0.347, "birefringence_at_589_nm": 1.284, "abbe_number": null, "onset_of_direct_absorption_at_1_per_μm_eV": 2.02, "onset_above_band_gap_eV": 0.06, "onset_of_direct_absorption_at_10_per_μm_eV": 2.05, "direct_absorption_at_589_nm_per_μm": 17, "efficiency_of_an_ideal_solar_cell_0.5_μm_thick_by_direct_absorption_percent": 19.6}, "ground_state": {"method": "r²SCAN+rVV10", "program": "dft", "energy_above_hull_meV_per_atom": 86, "magnetic_order": "antiferromagnetic"}, "notes_on_the_results": {"notes": ["Every transition is moved up by 1.16 eV, which makes the least direct gap 2.02 eV, as in HSE06. The band gap in HSE06 is 1.96 eV, and without phonons nothing is absorbed between the two.", "The transition across r²SCAN+rVV10's least direct gap is weak: its Kane energy 2|p|²/m is 0.02 eV, as a mean over polarisations. No transition at that point up to 3.0 eV higher has a mean Kane energy of 1 eV. But absorption is strong just above that gap, so the transition across the least direct gap doesn't describe the edge.", "Up to 9 eV, the mean ε₂, smoothed by 0.1 eV, has 8 peaks, of which the lowest in energy and the most prominent are 2.4 at 2.1 eV, 1.6 at 3.0 eV, 2.7 at 3.7 eV and 2.6 at 4.3 eV.", "Light of 589 nm lies above the direct gap, so the index there is the real part of a complex one, which we haven't tested and which can change fast with the wavelength. The mean index doesn't rise from 656 nm to 486, where it is 2.22 and 1.82, so it has no Abbe number.", "Sunlight (AM1.5G) offers 15.5 mA/cm² above the band gap of 1.96 eV, of which a film 500 nm thick on a mirror, with no reflection at its front, absorbs 12.9 by direct transitions. With only the radiative loss of a perfect absorber with that gap, a film's efficiency would be 19.6%. That is as uncertain as the absorption near the edge.", "The shift exceeds the gap that it corrects, so the strength of the absorption near the edge is uncertain. Where that absorption is strong, the index is uncertain too, even at long wavelengths. In a magnet one shift for all transitions is crude, and those within an ion's own shell, which colour many such crystals, are missing. If p, d or f levels of Tl and Hg form a band edge, spin–orbit coupling mixes them, which can brighten a weak or forbidden transition, though not one that parity forbids.", "The remaining notes are on the crystal's structure and ground state.", "At its size, the gap in r²SCAN+rVV10 is typically 20 to 40% too narrow, by our tests, and can be under half the real one."]}, "run_times": {"this_property": ["HSE06 single point with band energies (16 atoms, 40 k-points, bands at 8 k-points, spin-polarised): 81 s on 16 vCPUs (Intel Xeon).", "r²SCAN+rVV10 single point with independent-particle optics (16 atoms, 168 k-points, 126 bands, k·p interpolation between the k-points, spin-polarised): 81 s on 16 vCPUs (Intel Xeon).", "r²SCAN+rVV10 single point with independent-particle optics (16 atoms, 168 k-points, 1 k-point for the optics, 22 empty bands, spin-polarised): 95 s on 16 vCPUs (Intel Xeon).", "Together these used 69 vCPU-minutes."]}}